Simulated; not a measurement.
{"material": "amorphous As₅Te₇₈S₁₁Se₆", "nominal_atomic_percent": {"As": 5.0, "S": 11.0, "Se": 6.0, "Te": 78.0}, "how_its_cells_were_made": "A learned potential (a NEP) cooled 6 melts of about 100 atoms (starting temperature 1200 K) at 0.7 K/ps, under 0.3 GPa, and another, PET-MAD, annealed them. VASP, in r²SCAN+rVV10 without spin, then relaxed each glass's atoms and volume at 0 K. The melts were cooled under a load, which was chosen to bring six trial glasses near their measured densities. So fast a quench leaves more disorder than a real glass has, and the composition may really crystallise or unmix.", "cell": "Number 6 of 6. One cell's values scatter about the glass's.", "atoms_in_the_cell": {"As": 6, "S": 11, "Se": 6, "Te": 79}, "structure": {"method": "A learned potential's quench, last relaxed in r²SCAN+rVV10 by our DFT code.", "cubic_cell_side_angstrom": 15.208, "positions_angstrom": {"As": [[3.98, 3.3, 2.25], [12.83, 3.29, 3.08], [13.14, 1.31, 5.45], [4.32, 0.44, 3.99], [6.85, 9.67, 14.55], [9.06, 11.58, 13.06]], "S": [[13.92, 13.73, 4.0], [9.19, 9.61, 14.14], [14.67, 2.32, 4.07], [11.64, 2.95, 5.02], [3.17, 1.24, 2.1], [3.14, 1.89, 5.32], [3.68, 3.72, 4.53], [12.36, 15.03, 3.81], [6.86, 11.74, 13.72], [12.43, 11.82, 6.1], [4.71, 4.7, 7.73]], "Se": [[6.26, 2.83, 3.11], [10.0, 2.43, 1.73], [6.65, 3.8, 7.21], [13.47, 5.84, 6.1], [9.08, 2.42, 9.34], [13.47, 14.08, 8.33]], "Te": [[0.2, 11.96, 1.04], [3.93, 10.76, 14.37], [10.45, 5.96, 7.61], [12.73, 1.25, 10.49], [7.82, 0.5, 13.21], [10.69, 14.75, 12.09], [1.79, 8.98, 10.97], [0.51, 10.65, 3.83], [7.59, 14.17, 10.95], [5.67, 8.52, 12.31], [13.84, 8.72, 0.44], [11.58, 9.64, 5.92], [5.53, 10.26, 6.31], [6.65, 15.0, 6.35], [1.11, 0.11, 10.87], [0.31, 0.34, 7.96], [5.92, 7.85, 3.28], [2.56, 8.44, 0.14], [7.45, 9.7, 10.64], [14.17, 2.76, 14.79], [1.72, 14.84, 13.8], [13.3, 13.23, 12.34], [4.99, 0.01, 13.8], [9.98, 13.49, 14.87], [10.59, 11.68, 1.88], [3.23, 9.31, 3.29], [0.02, 9.07, 6.25], [0.61, 4.79, 6.34], [4.81, 4.59, 13.63], [11.11, 3.46, 10.98], [10.45, 0.76, 7.91], [3.4, 12.47, 1.38], [1.65, 12.61, 10.37], [12.29, 11.16, 13.76], [14.48, 11.7, 7.54], [0.41, 14.41, 2.36], [2.67, 13.69, 4.92], [5.97, 13.71, 1.49], [8.45, 10.47, 6.33], [13.38, 5.85, 3.49], [1.74, 3.09, 14.22], [4.79, 13.79, 11.43], [5.03, 11.58, 8.63], [8.92, 12.65, 7.86], [8.96, 1.19, 5.57], [1.45, 5.63, 1.32], [9.45, 7.86, 11.32], [3.44, 13.78, 7.64], [12.82, 5.35, 9.94], [11.02, 9.13, 8.72], [3.68, 7.74, 7.39], [8.59, 5.82, 9.69], [10.18, 7.74, 2.44], [13.03, 8.56, 12.56], [1.6, 6.17, 8.49], [8.16, 6.7, 6.04], [4.8, 4.89, 10.2], [3.42, 2.49, 10.44], [1.01, 3.4, 11.49], [8.94, 5.6, 3.69], [6.44, 1.56, 8.58], [5.29, 6.36, 0.71], [2.05, 6.85, 3.85], [10.98, 2.8, 14.62], [10.94, 11.7, 9.66], [9.57, 13.49, 3.69], [0.89, 12.26, 13.13], [14.22, 9.23, 10.21], [13.95, 5.72, 0.3], [14.24, 2.94, 8.63], [7.49, 4.77, 12.97], [6.93, 12.64, 3.95], [8.08, 9.62, 2.66], [10.88, 5.51, 14.06], [13.4, 9.25, 3.12], [2.24, 10.14, 7.56], [7.62, 1.37, 1.48], [8.18, 6.2, 0.03], [1.93, 7.09, 12.95]]}}, "density": {"method": "The volume that VASP's r²SCAN+rVV10 gave after the learned potential's quench.", "known_error": "It was about 4% under the measured density in 32 chalcogenide glasses and films.", "g_per_cm3": 5.36}, "thermal_conductivity": {"method": "Calculated by the harmonic theory of Allen and Feldman, in r²SCAN+rVV10 without spin, by our plane-wave PAW DFT code. That relaxed the cell's atoms again at its volume, to 0.003 eV/Å, and found its force constants by perturbation theory, at 300 eV and Γ. They were interpolated to 4×4×4 wavevectors. The long-ranged forces of the Born charges are left out in this cell, where the filled and empty levels at that k-point, which may be a defect's, lie within 0.5 eV, and the levels there are smeared by 0.05 eV. A mode's diffusivity sums its couplings to the others by the heat flux, and we gave that sum's delta function a Gaussian's standard deviation of 0.26 meV, which is four spacings of the lower half of the modes. The modes have Bose–Einstein statistics, and the structure is frozen at every temperature. Anharmonicity, the long free paths of sound waves, any electrons' heat and a film's interfaces are left out.", "known_error": "It usually reads low, and it failed its check on changes. For about 35 chalcogenide glasses and films at room temperature, it gave a median of about 0.75 of the measured value, and 0.6 to 1.15 for eight in ten. Most bulk selenides read about 0.7, as did Ge₂Sb₂Te₅, the best-measured film, while one laboratory's films and two Te-rich glasses mostly read high. It followed the changes among bulk Ge–Ga–Se glasses, but among like tellurides it did worse than assuming none. Other temperatures are unchecked, and many such glasses soften or crystallise below 600 K.", "cautions": ["Some of these results are doubtful; see the notes after them."], "at_300_k_w_per_m_k": 0.141, "along_x_y_and_z_at_300_k_w_per_m_k": [0.158, 0.133, 0.132], "by_temperature_w_per_m_k": {"100 K": 0.135, "150 K": 0.139, "200 K": 0.14, "250 K": 0.141, "300 K": 0.141, "400 K": 0.142, "500 K": 0.142, "600 K": 0.142}, "notes_on_the_results": {"cautions": ["In this cell, some interpolated modes away from Γ are imaginary, and are left out."]}}, "run_times": ["r²SCAN+rVV10 relaxation, perturbation theory and Allen–Feldman sums in our DFT code (102 atoms): 3,079 s on 16 vCPUs (AMD EPYC)."]}